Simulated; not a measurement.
{"formula": "Ba4Eu4Zn3PtO15", "space_group": "P6_3mc", "property": "magnetic ground state among collinear orders", "method": {"name": "r²SCAN", "program": "dft", "known_error": "On compounds whose moments are Eu's in our tests, it told rightly whether a magnet has a net moment or is an antiferromagnet in 40 of 65, gave a net moment to 25 of the 51 antiferromagnets, and gave moments to all 6 that have no magnetic order. Its competing phases and elements may have used any of our builds. Put on one zero, their energies agreed within 0.13 meV per atom in nine of ten, but about one magnetic run in fifty ended in another state."}, "notes": ["The moments are spins alone, and a site's is that within a sphere whose radius is about 0.4 of its atom's shortest bond.", "A label such as Eu1 counts that element's sites, in the structure's order.", "The values with spin–orbit coupling rest on a further run, with no atom moved and the spins started along c. All the others leave it out.", "r²SCAN puts Eu's filled 4f levels too high, which narrows the gap of a compound of divalent Eu or closes it, and its volume can be 5% too small. It also binds trivalent Eu too weakly, by about 0.6 eV for each Eu atom beyond its usual error, in our test against measurement.", "The ground state's band edges weren't searched for again with spin–orbit coupling, so its gap with that may be too wide. The ground state's two gaps alone don't show whether spin–orbit coupling has inverted the bands.", "Beside the open 4f shell of trivalent Ce, Eu or Yb, the gap in r²SCAN usually opens at the 4f levels, and was 4 to 8 times too narrow in our tests on five oxides."], "caution": "Some of these results are doubtful; see the notes after them.", "values": {"magnetic_order": "ferromagnetic", "kind_of_order_is_decided_in_this_method": false, "net_moment_μB_per_formula_unit": 24.0, "magnetisation_T": 0.71, "site_moments_μB": {"Eu1": 6.04, "Eu2": 6.0, "Pt": -0.06, "O1": -0.06, "O2": -0.03, "O3": -0.05, "O4": -0.06}, "with_spin_orbit": {"sizes_of_spin_moments_μB": {"Eu": 5.99}, "net_spin_moment_μB_per_formula_unit": 23.96}, "without_it_on_the_same_k_points": {"sizes_of_spin_moments_μB": {"Eu": 6.01}, "net_spin_moment_μB_per_formula_unit": 24.0}, "list_of_orders_from_another_structure_or_filling": [{"order": "spins opposed in none of the Eu1–Eu1 pairs at 3.36 Å, all of the Eu2–Eu2 pairs at 3.47 Å, 2/3 at 5.10 Å and half of the Eu1–Eu2 pairs at 5.95 Å", "energy_meV_per_magnetic_atom": -21}, {"order": "spins opposed in none of the Eu1–Eu1 pairs at 3.36 Å, 2/3 of the Eu2–Eu2 pairs at 3.47 Å, 1/3 at 5.10 Å and 1/3 of the Eu1–Eu2 pairs at 5.95 Å", "energy_meV_per_magnetic_atom": -20}, {"order": "spins opposed in none of the Eu1–Eu1 pairs at 3.36 Å, 2/3 of the Eu2–Eu2 pairs at 3.47 Å, 2/3 at 5.10 Å and 1/3 of the Eu1–Eu2 pairs at 5.95 Å", "energy_meV_per_magnetic_atom": -20}, {"order": "parallel spins", "energy_meV_per_magnetic_atom": 0}]}, "structure": {"cell": {"a": 11.644, "c": 6.744}, "sites": [["Ba", "2b", "1/3", "2/3", 0], ["Ba", "6c", 0.1714, 0.8286, 0.3245], ["Eu", "2a", 0, 0, 0.5012], ["Eu", "6c", 0.4791, 0.5209, 0.6745], ["Zn", "6c", 0.1721, 0.8279, 0.8379], ["Pt", "2b", "1/3", "2/3", 0.4805], ["O", "6c", 0.0837, 0.9163, 0.7342], ["O", "6c", 0.2509, 0.7491, 0.653], ["O", "6c", 0.4162, 0.5838, 0.3195], ["O", "12d", 0.0572, 0.3961, 0.9663]], "relaxed_in": "r²SCAN", "starting_structure": "a measured one from the Crystallography Open Database"}, "ground_state": {"method": "r²SCAN", "program": "dft", "energy_above_hull_meV_per_atom": 7}, "notes_on_the_results": {"notes": ["By their coarse meshes of k-points, the list's energies can be several meV off.", "Its Eu has a moment of about 6 μB, which marks it as trivalent, or nearly so. The real trivalent ion has no moment in its ground state, since its orbital moment, which is left out here, cancels its spin. r²SCAN also puts its one empty majority-spin 4f level at or just above the Fermi level, which closes any real gap or makes it far too narrow.", "The magnetic order is undecided, since an order that lay near or below parallel spins in rougher runs has no final run on this structure. The values are for the lowest that has one. The pairs that O bridges at over 140° are Eu–O–Eu at 5.09 Å (169°).", "This is the lowest state found from 29 collinear starts. The list's distances and energies, per Eu, are from rougher runs with fewer k-points, on the structure to which parallel spins first relaxed. With the two compared states relaxed and with the full k-points, the best other state lies 4.1 meV per Eu higher. The list leaves out further states, from −19.6 up.", "Parallel spins gain 33 meV per Eu by a distortion that changes the crystal's symmetry, to which an opposed order led. Much of that gain may come from another filling of the f orbitals, and not from the atoms' moves.", "A distortion to a lower symmetry shifts atoms by up to 0.04 Å, which is averaged out in the structure that is given. Before that averaging, half of Eu1 has 6 O at 2.29 to 2.50 Å and half has 6 O at 2.28 to 2.49 Å.", "Another order, which lay 16.4 meV per Eu below parallel spins in the rougher runs, has no final run on this state's structure. So their lead may be smaller.", "The list is from before parallel spins gained 33 meV per Eu, so its differences hold much of that gain, and aren't couplings of the spins."]}}